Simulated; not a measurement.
{"formula": "Mg8Ni2Rh", "space_group": "C2/m", "property": "Bader charges", "method": {"name": "r²SCAN, with Bader's analysis of the density", "program": "our DFT code", "known_error": "In our tests on over 100 crystals, our DFT code's and VASP's mean charges of an element differed by 0.01 e in the median, and by about 0.3 e at most, in perchlorates, where our DFT code's match a calculation with all the electrons."}, "notes": ["Sites are numbered by element in the order of the structure's list, and are given only where an element's atoms differ by 0.05 e or more.", "A Bader charge is not an oxidation state: in a salt it's usually smaller, and in an alloy it also counts how the atoms share the space.", "Our own script averages the atoms' charges, and gives any maximum of the density on a bond between two like atoms of a non-metal or metalloid to those atoms.", "Electrons between the atoms, as in an electride, count as an atom's unless the density has a maximum there."], "structure": {"cell": {"a": 13.868, "b": 4.421, "c": 6.781, "beta": 115.25}, "sites": [["Mg", "4i", 0.1161, 0, 0.4507], ["Mg", "4i", 0.1749, 0, 0.9264], ["Mg", "4i", 0.3474, 0, 0.7848], ["Mg", "4i", 0.4595, 0, 0.2628], ["Ni", "4i", 0.2868, 0, 0.3484], ["Rh", "2a", 0, 0, 0]], "relaxed_in": "r²SCAN", "starting_structure": "a calculated one from the Alexandria database"}, "values": {"mean_charges_e": {"Mg": 1.42, "Ni": -3.48, "Rh": -4.43}, "charges_of_unlike_sites_e": {"Mg1": 1.45, "Mg2": 1.4, "Mg3": 1.48, "Mg4": 1.36}, "mean_basin_volumes_Å3": {"Mg": 7.1, "Ni": 40.2, "Rh": 50.6}}, "ground_state": {"method": "r²SCAN", "program": "our DFT code", "energy_above_hull_meV_per_atom": 73, "magnetic_order": "none"}, "run_times": {"this_property": ["Our DFT code, r²SCAN single point with Bader charges (11 atoms, 480 k-points): 15 s on 16 vCPUs (AMD EPYC)."]}}